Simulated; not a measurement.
{"material": "amorphous Ta₇₈Bi₂₂ oxide", "family": "optical oxide films and glasses", "design": {"base": "Ta", "second": "Bi", "second_percent": 22, "third": null, "third_percent": 0, "fourth": null, "fourth_percent": 0}, "nominal_atomic_percent": {"Bi": 6.71, "O": 69.51, "Ta": 23.78}, "method": "One cell of this glass, which learned potentials quenched from the melt and DFT then relaxed. One cell's values scatter about the glass's. Springs kept the hot anions from pairing. So fast a quench leaves more disorder than a real glass has, and the composition may really crystallise or unmix. VASP then calculated the cells in r²SCAN+rVV10 at one k-point, without spin. A cell counts as relaxed if no force is over 0.15 eV/Å. A learned potential proposes how the ions follow a strain or a field, and directions in which it slides are pinned. That can leave one cell's modulus a fifth too high. The moduli are Voigt's averages, an upper bound. Neighbours are counted within 1.32 times the cation's usual distance to its three nearest anions, and their means are over the cations. The mean bond length averages each kind of bond's median. The formation energy is from the elements' crystals and molecules, whose runs had their own cutoff and k-meshes, with no correction. The electrons' responses are plain r²SCAN's. The spectrum is of independent electrons on a finer mesh, with the empty bands raised by HSE06's shift. Tauc's line is fitted where α is 30,000 to 200,000 per cm, and no gap is given where it ends well below the cells' lowest transitions. The index is at 633 nm, from ε∞ in a finite field, with that spectrum's dispersion.", "check_against_measurements": {"summary": "Against measurements on dense films and bulk glasses of oxides and oxynitrides, this method's mean error, and its root-mean-square error in a change, were: density 1% low and 5% (45 cases); Young's modulus 18% low and 21% (29 cases); index 1% high and 3% (34 cases); dielectric constant κ 3% low and 37% (76 cases); Tauc gap 13% low and 23% (31 cases, and 1 with no value). Over amorphous materials of all sorts, they were 1% high and 2% for 50 bond lengths, and 1% high and 13% for 53 coordination numbers. No formation energy or thermal conductivity was compared.", "properties": {"density": {"bar": "met", "least_change_taken_as_resolved": "12%"}, "Young's modulus": {"bar": "missed, with an error in a change of 21% (23% among films), against a bar of 11% and 64% for predicting no change", "least_change_taken_as_resolved": "26%"}, "refractive index": {"bar": "missed, with an error in a change of 4.1% among films, against a bar of 3.5% and 19% for predicting no change", "least_change_taken_as_resolved": "7%"}, "dielectric constant κ": {"bar": "missed, with an error in a change of 37% (45% among films), against a bar of 15% and 90% for predicting no change", "least_change_taken_as_resolved": "57%"}, "Tauc gap": {"bar": "missed, with an error in a change of 23%, against a bar of 9% and 39% for predicting no change", "least_change_taken_as_resolved": "26%"}, "mean bond length": {"bar": "missed, with an error in a change of 2.7% among films, against a bar of 2% and 22% for predicting no change", "least_change_taken_as_resolved": "4%"}, "mean coordination number": {"bar": "missed, with an error in a change of 13% (15% among films), against a bar of 10% and 69% for predicting no change", "least_change_taken_as_resolved": "17%"}}}, "atoms_in_the_cell": {"Bi": 7, "O": 68, "Ta": 23}, "density_g_per_cm3": 7.979, "mean_coordination": 5.767, "mean_bond_length_angstrom": 2.047, "formation_energy_ev_per_atom": -2.738, "failures": ["It gave no elastic constants. They came out unstable, which this method's noise can cause."], "structure_from_the_learned_potential": {"cubic_cell_side_angstrom": 11.352, "positions_angstrom": {"Bi": [[3.627, 10.261, 8.226], [2.479, 9.586, 3.67], [1.024, 7.221, 7.065], [6.462, 3.986, 2.391], [8.99, 4.49, 9.358], [9.65, 6.589, 3.873], [6.61, 0.132, 6.06]], "O": [[7.905, 6.098, 5.086], [6.762, 3.565, 4.447], [11.196, 10.521, 5.209], [6.397, 9.665, 2.018], [4.775, 2.719, 2.405], [9.912, 4.547, 3.336], [8.15, 6.376, 2.296], [9.892, 10.956, 1.463], [4.88, 6.862, 9.034], [4.62, 7.967, 0.793], [4.416, 5.296, 0.253], [3.592, 10.41, 2.058], [4.175, 6.119, 5.357], [2.854, 6.003, 7.596], [7.665, 0.747, 1.38], [9.318, 4.101, 6.157], [9.261, 0.102, 6.452], [10.845, 2.045, 5.102], [1.473, 6.685, 5.068], [2.983, 1.014, 3.734], [0.217, 4.493, 0.618], [0.007, 8.108, 10.82], [0.111, 11.052, 8.205], [1.784, 0.901, 6.324], [11.177, 5.475, 7.379], [6.527, 10.031, 10.824], [9.648, 8.211, 5.924], [8.111, 11.154, 3.974], [2.502, 1.494, 0.776], [9.803, 2.086, 2.265], [4.341, 4.178, 9.104], [0.143, 10.437, 11.0], [3.447, 7.827, 3.181], [6.478, 7.602, 6.99], [1.092, 2.856, 2.443], [8.073, 9.47, 8.673], [5.095, 0.464, 0.791], [5.904, 4.924, 7.03], [3.982, 9.945, 10.303], [0.78, 4.193, 4.941], [2.068, 3.371, 10.351], [11.068, 1.748, 11.193], [3.299, 3.389, 5.171], [7.637, 9.557, 5.956], [5.886, 10.672, 7.963], [7.323, 2.84, 7.187], [2.775, 5.168, 2.925], [2.086, 6.661, 0.924], [9.371, 9.12, 3.269], [10.565, 7.194, 1.513], [4.542, 11.346, 5.499], [8.736, 0.462, 10.164], [6.991, 6.566, 11.085], [1.223, 5.809, 9.735], [9.656, 5.939, 10.795], [4.544, 2.071, 7.146], [6.797, 4.285, 9.596], [10.338, 8.415, 8.355], [8.771, 8.89, 0.699], [0.896, 9.365, 2.273], [3.868, 8.517, 6.98], [5.378, 5.727, 2.677], [8.648, 3.144, 11.217], [6.294, 1.477, 9.313], [8.43, 6.36, 8.182], [10.775, 2.263, 7.646], [1.828, 8.973, 8.794], [1.643, 3.562, 7.552]], "Ta": [[0.153, 9.499, 9.314], [9.367, 9.945, 5.043], [9.186, 1.494, 0.423], [7.419, 4.503, 5.902], [3.882, 6.556, 1.889], [8.063, 10.438, 2.216], [8.605, 7.013, 0.647], [2.422, 4.536, 8.862], [5.546, 5.638, 10.217], [1.079, 2.774, 0.476], [11.148, 3.797, 6.553], [8.342, 8.058, 7.423], [3.336, 1.526, 5.562], [4.763, 6.864, 7.023], [5.794, 2.946, 8.248], [3.845, 1.165, 1.975], [0.506, 6.296, 0.111], [10.86, 9.324, 1.077], [7.177, 10.984, 9.45], [2.626, 5.163, 4.717], [4.89, 9.848, 0.587], [10.878, 2.993, 3.445], [11.07, 0.641, 6.617]]}}, "structure_relaxed_by_dft": {"cubic_cell_side_angstrom": 11.179, "positions_angstrom": {"Bi": [[3.273, 10.0, 8.447], [2.682, 9.389, 3.77], [0.873, 7.173, 6.994], [6.841, 3.986, 2.424], [8.537, 4.411, 9.459], [9.954, 6.496, 3.816], [6.343, 11.163, 6.067]], "O": [[7.742, 6.579, 5.427], [6.915, 3.889, 4.52], [11.155, 10.307, 5.149], [6.228, 9.324, 2.112], [5.251, 2.497, 2.373], [10.163, 4.628, 2.836], [8.17, 6.266, 2.271], [9.718, 10.898, 1.598], [4.374, 6.454, 8.887], [5.088, 7.407, 0.378], [4.23, 5.015, 0.24], [3.559, 10.513, 2.195], [4.045, 6.511, 5.059], [2.644, 5.676, 6.948], [7.35, 0.568, 1.429], [9.342, 4.344, 5.722], [9.17, 0.102, 6.314], [10.817, 1.975, 5.021], [1.192, 6.788, 4.853], [2.976, 1.364, 3.556], [0.958, 4.527, 0.751], [10.779, 7.913, 10.849], [0.044, 10.787, 8.137], [1.879, 0.703, 6.186], [0.12, 5.116, 7.545], [6.248, 9.597, 10.663], [9.731, 8.137, 5.943], [7.89, 10.875, 4.002], [2.828, 1.983, 0.535], [9.209, 2.168, 2.433], [3.909, 3.648, 8.722], [0.169, 10.243, 10.973], [3.862, 8.147, 2.41], [6.147, 7.659, 7.235], [0.829, 2.363, 2.255], [7.867, 9.418, 8.397], [4.957, 0.24, 0.582], [5.582, 4.984, 6.849], [3.619, 9.39, 10.46], [0.766, 4.209, 4.749], [1.317, 3.142, 9.644], [10.677, 1.828, 11.153], [3.393, 3.569, 4.978], [7.52, 9.23, 5.826], [5.448, 10.405, 7.968], [7.437, 3.295, 7.398], [2.679, 5.381, 2.895], [2.231, 6.931, 0.771], [9.447, 9.007, 3.229], [10.645, 7.154, 1.812], [4.42, 11.15, 5.133], [8.459, 0.333, 10.155], [7.396, 6.263, 10.68], [1.515, 5.823, 9.516], [9.92, 5.534, 10.925], [4.803, 2.029, 6.679], [6.284, 4.339, 9.537], [9.898, 8.047, 8.391], [8.654, 8.765, 0.826], [1.033, 9.408, 2.43], [3.385, 8.336, 7.081], [5.412, 5.561, 2.591], [8.108, 3.036, 0.02], [6.198, 1.443, 9.038], [8.144, 5.992, 7.813], [10.513, 2.206, 7.503], [1.443, 8.636, 8.911], [1.762, 3.144, 6.958]], "Ta": [[10.987, 9.312, 9.326], [9.278, 9.797, 5.019], [8.866, 1.424, 0.53], [7.405, 4.842, 6.041], [3.932, 6.309, 1.767], [7.881, 10.157, 2.243], [8.824, 6.856, 0.673], [2.193, 4.265, 8.381], [5.403, 5.933, 10.31], [1.095, 2.727, 0.304], [10.984, 3.661, 6.378], [8.162, 7.829, 7.187], [3.314, 1.634, 5.396], [4.561, 6.779, 6.912], [5.685, 2.983, 8.121], [3.988, 1.279, 1.834], [0.741, 6.252, 11.147], [10.74, 9.255, 1.347], [6.889, 10.678, 9.372], [2.558, 5.256, 4.751], [4.692, 9.454, 0.837], [10.649, 2.923, 3.331], [11.024, 0.577, 6.51]]}}, "run_times": ["melt and quench on the learned potential PET-MAD-S 1.6 (with VASP's single points, to correct its pressure), 6 runs (98 to 99 atoms): 6,907 to 9,435 s each on 4 vCPUs (AMD EPYC).", "r²SCAN+rVV10 relaxation in VASP, 6 runs (98 to 99 atoms): 553 to 2,252 s each on 16 vCPUs (AMD EPYC, Intel Xeon).", "r²SCAN response to a field in VASP, 4 runs (98 to 99 atoms): 1,634 to 2,855 s each on 16 vCPUs (AMD EPYC).", "r²SCAN response to a field in VASP (again, by damped steps, as the Born charges had missed their sum rule), 4 runs (98 to 99 atoms): 1,757 to 3,657 s each on 16 vCPUs (AMD EPYC, Intel Xeon).", "r²SCAN+rVV10 force constants in VASP, 4 runs (98 to 99 atoms): 423 to 802 s each on 16 vCPUs (AMD EPYC, Intel Xeon).", "r²SCAN+rVV10 elastic constants in VASP, 5 runs (98 to 99 atoms): 866 to 1,180 s each on 16 vCPUs (AMD EPYC, Intel Xeon).", "HSE06 levels in VASP, 4 runs (98 to 99 atoms): 239 to 331 s each on 16 vCPUs (AMD EPYC).", "r²SCAN optical spectrum in VASP, 4 runs (98 to 99 atoms): 619 to 1,103 s each on 16 vCPUs (AMD EPYC, Intel Xeon).", "r²SCAN+rVV10 elastic constants in VASP, with no result: 883 s on 16 vCPUs (Intel Xeon)."]}